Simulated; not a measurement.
{"molecule": "LaMe", "what": "The cross section and rate for the ionisation of methyllanthanum by electrons, with its polarisability, in the gas", "formula": "CH3La", "ligands": {"Me": "methyl"}, "about": "Each species is calculated as one molecule in vacuum, in its lowest form found. Molecules are chosen to fill series, and some have never been made.", "series": ["The ions of MMe, in the gas", "The ions of LaX, in the gas", "The ions of LaMeₙ, in the gas"], "method": {"structure": "The lowest form found of the neutral, a singlet, from starts that the learned potential OrbMol-v2 proposed. It was relaxed in ωB97X-D3(BJ), in PySCF.", "cross_section": "The binary-encounter-Bethe (BEB) model of Kim and Rudd (Phys. Rev. A 50, 3954), a formula with no fitted constant, on the binding and kinetic energies of Hartree–Fock orbitals from PySCF 2.15.1. Those are in def2-TZVP. The level with the largest share (93%) of the orbital that ωB97X-D3(BJ)'s ion lacks is moved to ωB97M-V's vertical ionisation energy, as is any that lies above that, and the others keep Hartree–Fock's energies, which are often too deep. The rates depend strongly on those levels, so they're rougher than the peak. It's the total over all the ions that a collision gives, but leaves out excitation followed by autoionisation. Orbitals of like energies are listed together. Atoms beyond Ne have that basis uncontracted, and SBKJC core potentials, after Huo and Kim (Chem. Phys. Lett. 319, 576). Ionisation from those cores is left out.", "on_G₀W₀'s_levels": "The same sum, on ωB97X-D3(BJ)'s orbitals in that basis, with their binding energies from PySCF's G₀W₀ (density-fitted, by analytic continuation), and with no level moved. Each estimates a band of the photoelectron spectrum, without spin–orbit coupling, though beyond about 20 eV a real band often breaks up into satellites. Levels that DFT puts deeper than 40 eV only keep DFT's energies, and are marked so. A level's make-up is Löwdin's, in the free atoms' orbitals. Each spin has levels of its own, which only roughly stand for the ion's multiplets.", "dipole_and_polarisability": "ωB97M-V without its VV10 term, in PySCF, with all electrons in x2c-TZVPPall and diffuse functions. The polarisability is the electronic part alone, from the dipole in small static fields."}, "checks_against_measurements": ["On 1 measured peak cross section of a transition metal's compound, BEB on Hartree–Fock's levels is off by 0.30 Å² (2.0%), but that is too few to judge. BEB on G₀W₀'s levels is off by 9.7%.", "The rates, and the cross sections away from the peak, aren't checked.", "On 23 measured first photoelectron bands of transition metals' compounds (mostly closed shells), G₀W₀ is off by a mean of 0.25 eV (2.6%) and at most 0.7 eV, which passes the limit of 5% that was set beforehand. Their deeper levels aren't checked.", "On 16 measured polarisabilities (of hydrides, halides, three metallocenes and OsO4), ωB97M-V is off by a mean of 0.31 Å³ (3.6%), which passes the limit of 6% that was set beforehand, as do its trends. It had no case like this one, so this counts as unchecked."], "doubts": ["Some of these results are doubtful; see the notes after them."], "vertical_ionisation_energy_eV": {"ωB97M-V": 5.4, "PBE0-D3(BJ)": 5.41, "r²SCAN-D4": 5.45, "B2GP-PLYP-D3(BJ)": 5.49, "CCSD(T)": 5.61}, "Hartree–Fock_orbitals_[binding_eV,kinetic_eV,electrons]": [[5.2, 9.7, 2, "moved to the ionisation energy"], [9.2, 28.9, 2], [14.0, 24.6, 4], [23.6, 32.7, 2], [27.8, 24.2, 4], [28.3, 23.8, 2], [48.7, 17.1, 2], [303.7, 435.9, 2]], "BEB_cross_section_Å²": {"8 eV": 2.86, "10 eV": 4.58, "12 eV": 6.01, "15 eV": 7.59, "20 eV": 9.51, "30 eV": 11.2, "50 eV": 11.8, "70 eV": 11.3, "100 eV": 10.2, "200 eV": 7.38, "500 eV": 4.07, "1000 eV": 2.4}, "its_peak": {"eV": 46, "Å²": 11.8}, "BEB_rate_coefficient_for_Maxwellian_electrons_m³_per_s": {"kT = 2 eV": {"value": 5.9e-15, "with_the_methods'_highest_and_lowest_ionisation_energies": [5.1e-15, 5.9e-15]}, "kT = 3 eV": {"value": 2e-14, "with_the_methods'_highest_and_lowest_ionisation_energies": [1.7e-14, 2e-14]}, "kT = 5 eV": {"value": 5.7e-14, "with_the_methods'_highest_and_lowest_ionisation_energies": [5.3e-14, 5.7e-14]}, "kT = 10 eV": {"value": 1.5e-13, "with_the_methods'_highest_and_lowest_ionisation_energies": [1.5e-13, 1.5e-13]}}, "on_G₀W₀'s_levels": {"G₀W₀_levels_[binding_eV,kinetic_eV,electrons,make-up]": [[5.5, 9.0, 2, "77% La 6s, 20% La 5d"], [8.8, 29.3, 2, "66% C 2p"], [13.3, 25.1, 4, "57% C 2p, 38% H 1s"], [20.8, 33.7, 2, "47% C 2s, 40% H 1s"], [26.1, 24.3, 6, "97% La 5p"], [44.5, 17.4, 2, "98% La 5s", "DFT's"], [278.1, 435.5, 2, "99% C 1s", "DFT's"]], "BEB_cross_section_Å²": {"8 eV": 2.83, "10 eV": 4.66, "12 eV": 6.14, "15 eV": 7.87, "20 eV": 9.86, "30 eV": 11.7, "50 eV": 12.4, "70 eV": 11.9, "100 eV": 10.7, "200 eV": 7.75, "500 eV": 4.26, "1000 eV": 2.52}, "its_peak": {"eV": 46, "Å²": 12.5}, "BEB_rate_coefficient_for_Maxwellian_electrons_m³_per_s": {"kT = 2 eV": 5.9e-15, "kT = 3 eV": 2e-14, "kT = 5 eV": 5.9e-14, "kT = 10 eV": 1.6e-13}, "agreement": "Its first level, at 5.46 eV, is 2% above ωB97M-V's vertical ionisation energy without its spin–orbit shift. Its peak is 5% above that on Hartree–Fock's levels, and its rate at kT = 3 eV is 1% above theirs."}, "in_ωB97M-V": {"dipole_moment_D": 1.34, "mean_polarisability_Å³": 29.4}, "atoms_in_ωB97X-D3(BJ)_Å": "La 0.000 0.000 0.000; C 0.964 -0.631 2.107; H 1.061 -1.721 2.191; H 1.966 -0.193 2.219; H 0.348 -0.281 2.947", "notes_on_the_results": {"doubts": ["The lowest state of LaMe⁺ at the neutral's structure differs from the neutral's by more than one electron's orbital, so a spectrum's first strong band may be another's."]}, "run_times": ["ωB97X-D3(BJ) relaxations of a neutral species, with its vibrations, and its single points in four functionals and with spin–orbit coupling, and its ions at that structure, its Hartree–Fock orbitals and its dipole in small fields, in PySCF (5 atoms): 417 s on 4 vCPUs (AMD EPYC).", "ωB97X-D3(BJ) single points of a neutral and its cation, with the neutral's Hartree–Fock orbitals and G0W0 levels, in PySCF (5 atoms): 28 s on 4 vCPUs (AMD EPYC)."]}